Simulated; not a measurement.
{"material": "amorphous AlN", "defect": "Ta in place of Al", "method": "These results are calculated by density functional theory, in the hybrid HSE06 unless a key names another functional. The film is modelled by 6 periodic cells, with no surface, which were chosen from 12 for a low energy and a wide gap. First the learned potential PET-MAD-S 1.6 quenched them from the melt at about 100 K/ps, with springs to keep hot anions from pairing. r²SCAN then aged each by keeping whichever of over 100 local disturbances lowered it, and r²SCAN+rVV10 relaxed it to zero stress. Plain r²SCAN then relaxed its atoms once more. Each site is a random Al atom of a cell. The film only relaxes about the defect, and isn't melted or annealed with it, so an impurity that was there during growth may be bonded otherwise. Our plane-wave PAW DFT code relaxed each charge at fixed volume and spin, first in r²SCAN (500 eV) from distorted starts and from the neighbouring charges' structures, and then in HSE06 (450 eV) from the best of those, at the k-point (¼, ¼, ¼), with Γ too for the band edges. Spin–orbit coupling and zero-point motion are left out. Charged cells have Kumagai and Oba's correction, and vertical levels that of Gake et al., both in our own code, with the film's dielectric constants from perturbation theory in r²SCAN, at Γ in one to three of its cells. A carrier that is trapped away from the defect gets a point charge of its own, even in a neutral cell. With a distant carrier the correction is rough, and can be off by more than the error stated below.", "known_error": "In our tests, mostly on vacancies, H and main-group guests in oxides and nitrides, a site's thermodynamic level in HSE06 moved by 0.05 eV in VASP at the same structures (root mean square), by 0.2 in a cell four times as large, and by 0.2 with 60% more starts, which moved a mean of six sites by 0.1. Most hardly moved, and a few by 1 eV or more. Those starts moved HSE06's vertical levels by 0.4 eV, and formation energies in both HSE06 and r²SCAN by 0.2, apart from two sites in Si₃N₄. Where we compared them, HSE06's gaps of such cells lay from about 1.5 eV under measured ones (SiO₂ and AlN) to about 1 over (Nb₂O₅), so whether a level near an edge is in a real film's gap isn't settled.", "check_against_measurements": "We found no measured level of an identified defect in an amorphous nitride. In HSE06, eleven vertical levels in amorphous oxides were 0.9 eV from measured absorption, photoemission and detrapping energies (root mean square), which misses our bar of 0.6, though an absorption also has the attraction that these leave out. The error in a change was 1.2 eV, against 2.1 for predicting none. HSE06's thermodynamic levels in two silicate glasses failed against redox potentials in melts: under 80% of pairs were in order, and changes were worse than predicting none. A melt compensates each charge and these cells don't, and the errors follow the defect's charge, by about 1 eV for each unit.", "definitions": "A level is the Fermi level at which two relaxed charges are equal in energy, whatever barrier lies between them. A vertical level keeps the atoms of its first charge, and has no attraction between electron and hole. Each method's edges are its own highest filled and lowest empty levels of the same cell with nothing added. They can be tail states, and they and the film's own traps can lie on the miscoordinated atoms that a fast quench leaves. U is the level at which a charge gains an electron less that at which it loses one. It is given only at sites where every carrier is on or beside the defect, and the spin on the Ta changes in both steps with no bond between anions made or broken, so its mean needn't be the difference of the mean levels. A carrier counts as spread if under about half of it lies in a sphere of 15 atoms' volume. So small a cell can't hold a shallow, hydrogen-like state. A state with no unpaired electron is spin-restricted. Each method has its own state of each charge, which is the lowest that it found, except that one with a spread carrier has to be 0.7 eV lower to count, and one with a carrier trapped elsewhere 0.5 eV. Charges that weren't tried can be lower, as the film itself can trap further carriers. A bond is any contact within 0.45 Å of the covalent radii's sum that no third atom bridges at over 80°. But two cations, or two anions, that have two N or O neighbours in common count as bonded only if they share a filled orbital near the gap. Formation energies have the Fermi level at the method's own valence edge, and exchange atoms with bcc Ta and fcc Al. They leave out what the glass itself gained, where undoing the defect shows a gain. If the Ta held all the change, its formal valence would be the charge plus 3. An atom's spin or share is that in its Voronoi cell. Where a state lists contacts between the film's cations, two that have an N or O neighbour in common appear only if they share a filled orbital near the gap. A real bond can be missing from that list.", "charges_tried": ["+2", "+1", "0", "−1"], "site": "2 of 6", "place_angstrom": [5.05, 0.64, 0.09], "bonds_of_the_Al_that_was_there_in_r2scan": "N at 1.84, N at 1.84, N at 1.88, N at 1.91 Å", "the_host_cells_atoms_by_number_of_bonds_in_r2scan": {"Al": {"4": 53, "5": 1}, "N": {"3": 3, "4": 47, "5": 4}}, "structure_before_relaxing_made_from_the_r2scan_host": {"lattice_angstrom": [[10.742, 0.172, 0.075], [0.171, 10.471, 0.019], [0.075, 0.019, 10.5]], "positions_angstrom": {"Al1": [9.69, 9.72, 7.01], "Al2": [7.96, 9.55, 8.85], "Al3": [1.44, 8.72, 1.85], "Al4": [10.16, 3.33, 4.6], "Al5": [1.28, 1.57, 2.38], "Al6": [2.78, 4.2, 3.59], "Al7": [6.83, 9.28, 5.99], "Al8": [10.4, 0.65, 5.07], "Al9": [3.72, 4.51, 6.25], "Al10": [6.94, 7.58, 0.32], "Al11": [4.84, 2.05, 5.24], "Al12": [8.0, 5.12, 9.97], "Al13": [9.15, 7.67, 5.15], "Al14": [3.3, 7.26, 6.69], "Al15": [6.4, 3.87, 7.47], "Al16": [8.23, 5.8, 2.76], "Al17": [6.17, 9.57, 2.76], "Al18": [10.28, 2.61, 10.4], "Al19": [1.23, 2.84, 7.43], "Al20": [0.98, 8.17, 5.29], "Al21": [10.29, 7.04, 7.98], "Al22": [7.89, 0.33, 0.85], "Al23": [9.66, 4.16, 7.92], "Al24": [7.35, 6.65, 7.87], "Al25": [6.03, 6.6, 5.17], "Al26": [0.75, 3.98, 2.06], "Al27": [9.0, 8.18, 1.91], "Al28": [2.38, 1.64, 5.2], "Al29": [8.74, 3.0, 1.98], "Al30": [2.7, 0.1, 10.37], "Al31": [10.61, 9.78, 9.91], "Al32": [7.98, 2.14, 9.49], "Al33": [5.94, 2.25, 2.35], "Al34": [1.61, 10.34, 7.5], "Al35": [5.25, 5.43, 2.08], "Al36": [3.67, 3.27, 0.72], "Al37": [10.5, 6.81, 0.25], "Al38": [5.08, 8.67, 8.66], "Al39": [6.81, 4.18, 4.36], "Al40": [0.39, 6.34, 3.15], "Al41": [6.09, 0.75, 7.74], "Al42": [3.8, 10.45, 2.84], "Al43": [4.26, 8.19, 0.99], "Al44": [1.86, 4.78, 9.13], "Al45": [0.87, 5.23, 5.67], "Al46": [8.82, 1.64, 6.78], "Al47": [7.56, 1.15, 4.05], "Al48": [3.49, 7.35, 3.75], "Al49": [4.03, 9.53, 5.79], "Al50": [2.53, 5.95, 1.22], "Al51": [3.65, 2.29, 8.17], "Al52": [4.74, 5.85, 9.6], "Al53": [2.29, 7.85, 9.4], "N54": [0.79, 4.61, 3.87], "N55": [3.53, 5.72, 2.81], "N56": [0.39, 3.41, 9.02], "N57": [9.34, 7.14, 3.39], "N58": [7.48, 7.48, 6.11], "N59": [5.32, 9.75, 7.14], "N60": [4.55, 7.74, 5.32], "N61": [1.57, 7.81, 3.53], "N62": [0.93, 6.51, 9.1], "N63": [2.83, 3.93, 7.79], "N64": [2.39, 3.09, 2.1], "N65": [3.68, 1.76, 9.99], "N66": [10.7, 3.88, 6.39], "N67": [8.13, 2.98, 7.82], "N68": [7.93, 10.48, 7.16], "N69": [1.64, 9.71, 9.27], "N70": [3.88, 7.24, 8.48], "N71": [10.51, 8.65, 0.97], "N72": [5.34, 3.69, 1.46], "N73": [2.52, 7.71, 0.72], "N74": [2.37, 1.4, 7.1], "N75": [3.26, 4.91, 10.36], "N76": [5.11, 0.66, 1.93], "N77": [10.51, 0.79, 7.04], "N78": [9.68, 8.77, 8.57], "N79": [5.3, 2.29, 7.2], "N80": [2.29, 8.91, 6.43], "N81": [6.5, 5.85, 3.45], "N82": [7.02, 9.94, 4.32], "N83": [5.84, 4.86, 5.97], "N84": [10.11, 9.33, 5.25], "N85": [6.37, 5.2, 8.84], "N86": [0.86, 1.57, 4.19], "N87": [4.47, 8.69, 2.73], "N88": [8.46, 3.47, 0.13], "N89": [6.22, 2.47, 4.19], "N90": [2.58, 5.88, 5.79], "N91": [8.96, 5.8, 8.41], "N92": [6.87, 8.1, 9.02], "N93": [9.37, 0.86, 10.11], "N94": [3.4, 3.2, 4.99], "N95": [10.62, 6.93, 6.13], "N96": [10.56, 2.64, 1.69], "N97": [3.75, 0.51, 4.64], "N98": [8.46, 6.46, 0.81], "N99": [8.97, 1.82, 4.99], "N100": [5.36, 6.72, 0.66], "N101": [0.66, 5.66, 1.41], "N102": [6.74, 0.72, 9.64], "N103": [7.73, 1.5, 2.19], "N104": [7.48, 9.09, 1.38], "N105": [2.2, 10.48, 1.74], "N106": [8.65, 4.13, 3.47], "N107": [4.48, 9.54, 10.19], "Ta108": [5.05, 0.64, 0.09]}}, "gap_in_hse06_ev": 3.49, "gap_in_r2scan_ev": 2.74, "levels": [{"charges": "+2/+1", "above_valence_edge_in_hse06_ev": 2.41, "below_conduction_edge_in_hse06_ev": 1.08, "above_valence_edge_in_r2scan_ev": 1.83}, {"charges": "+1/0", "above_valence_edge_in_hse06_ev": 2.35, "below_conduction_edge_in_hse06_ev": 1.14, "above_valence_edge_in_r2scan_ev": 1.75, "notes_on_hse06": ["Here a carrier lies mainly on the film's atoms beyond the defect's first neighbours at charge 0, in a trap that the film has anyway or that the defect made."]}, {"charges": "0/−1", "above_valence_edge_in_hse06_ev": 3.03, "below_conduction_edge_in_hse06_ev": 0.46, "above_valence_edge_in_r2scan_ev": 2.5, "notes_on_hse06": ["Here a carrier lies mainly on the film's atoms beyond the defect's first neighbours at charge 0 and −1, in a trap that the film has anyway or that the defect made."]}, {"charges": "+2/0", "above_valence_edge_in_hse06_ev": 2.38, "below_conduction_edge_in_hse06_ev": 1.11, "above_valence_edge_in_r2scan_ev": 1.79, "notes_on_hse06": ["Here a carrier lies mainly on the film's atoms beyond the defect's first neighbours at charge 0, in a trap that the film has anyway or that the defect made."]}], "vertical_levels": [{"from_charge": "+2", "to_charge": "+1", "above_valence_edge_in_hse06_ev": 3.17, "below_conduction_edge_in_hse06_ev": 0.32}, {"from_charge": "+1", "to_charge": "+2", "above_valence_edge_in_hse06_ev": 1.47, "below_conduction_edge_in_hse06_ev": 2.02}], "states_in_hse06": [{"charge": "+2", "unpaired_electrons": 0, "lowest_of_the_charges_tried_at_fermi_levels": "below 2.38 eV", "formation_energy_in_r2scan_ev": -0.03, "correction_included_in_hse06_ev": 1.19, "bonds_of_the_added_Ta": "N at 1.89, N at 1.91, N at 1.96, N at 1.96 Å", "unpaired_electrons_tried_in_either_method": [0], "starts": {"HSE06": 1, "r²SCAN": 7}, "largest_force_ev_per_angstrom": 0.01, "relaxed_positions_of_atoms_that_moved_over_0.15_angstrom": {"Al22": [8.15, 0.26, 0.99]}}, {"charge": "+1", "unpaired_electrons": 1, "carriers": "on or beside the defect", "formation_energy_in_r2scan_ev": 1.8, "correction_included_in_hse06_ev": 0.4, "bonds_of_the_added_Ta": "N at 1.94, N at 1.98, N at 2.00, N at 2.02 Å", "atoms_with_most_spin": [{"atom": "Ta108", "spin": 0.56}], "other_minima": [{"uncorrected_energy_over_this_in_hse06_ev": -0.19, "unpaired_electrons": 1, "carriers": "some trapped elsewhere in the film"}], "unpaired_electrons_tried_in_either_method": [1], "starts": {"HSE06": 2, "r²SCAN": 11}, "largest_force_ev_per_angstrom": 0.029, "relaxed_positions_of_atoms_that_moved_over_0.15_angstrom": {"Al22": [8.04, 0.32, 0.97], "Al41": [6.12, 0.75, 7.59], "N102": [6.77, 0.67, 9.38], "Ta108": [5.15, 0.84, 0.14]}}, {"charge": "0", "unpaired_electrons": 0, "carriers": "some trapped elsewhere in the film", "lowest_of_the_charges_tried_at_fermi_levels": "above 2.38 eV and below 3.03 eV", "formation_energy_in_r2scan_ev": 3.55, "bonds_of_the_added_Ta": "N at 1.89, N at 1.91, N at 1.94, N at 1.97 Å", "shortest_new_or_shortened_unbridged_contacts_between_the_films_cations": ["Al22–Al27 at 2.34 Å"], "trapped_pairs": [{"what": "a pair of electrons", "mainly_on": [{"atom": "Al22", "share": 0.24, "from_the_added_atom_angstrom": 3.7, "bonds": "N at 1.79, N at 1.96, N at 2.08, Al at 2.34 Å"}, {"atom": "Al27", "share": 0.24, "from_the_added_atom_angstrom": 5.2, "bonds": "N at 1.87, N at 1.92, N at 2.01, Al at 2.34 Å"}]}], "other_minima": [{"uncorrected_energy_over_this_in_hse06_ev": 0.49, "unpaired_electrons": 2}, {"uncorrected_energy_over_this_in_hse06_ev": 0.56, "unpaired_electrons": 0, "carriers": "on or beside the defect"}, {"uncorrected_energy_over_this_in_hse06_ev": 0.56, "unpaired_electrons": 2}], "unpaired_electrons_tried_in_either_method": [0, 2], "starts": {"HSE06": 5, "r²SCAN": 16}, "largest_force_ev_per_angstrom": 0.008, "relaxed_positions_of_atoms_that_moved_over_0.15_angstrom": {"Al8": [10.32, 0.58, 4.92], "Al10": [7.08, 7.59, 0.4], "Al22": [8.57, 0.33, 1.39], "Al27": [9.25, 8.73, 2.37], "Al37": [10.35, 6.78, 0.34], "N98": [8.43, 6.3, 0.76], "N102": [6.72, 0.74, 9.41], "N103": [7.63, 1.65, 2.16]}}, {"charge": "−1", "unpaired_electrons": 1, "carriers": "some trapped elsewhere in the film", "lowest_of_the_charges_tried_at_fermi_levels": "above 3.03 eV", "formation_energy_in_r2scan_ev": 6.05, "correction_included_in_hse06_ev": 0.04, "bonds_of_the_added_Ta": "N at 1.93, N at 1.97, N at 1.99, N at 2.10 Å", "shortest_new_or_shortened_unbridged_contacts_between_the_films_cations": ["Al22–Al27 at 2.34 Å"], "atoms_with_most_spin": [{"atom": "Ta108", "spin": 0.69}], "trapped_pairs": [{"what": "a pair of electrons", "mainly_on": [{"atom": "Al27", "share": 0.24, "from_the_added_atom_angstrom": 5.1, "bonds": "N at 1.87, N at 1.92, N at 2.02, Al at 2.34 Å"}, {"atom": "Al22", "share": 0.23, "from_the_added_atom_angstrom": 3.6, "bonds": "N at 1.79, N at 1.95, N at 2.08, Al at 2.34 Å"}]}], "other_minima": [{"uncorrected_energy_over_this_in_hse06_ev": 0.56, "unpaired_electrons": 3, "carriers": "some away from the defect"}], "unpaired_electrons_tried_in_either_method": [1, 3], "starts": {"HSE06": 4, "r²SCAN": 16}, "largest_force_ev_per_angstrom": 0.016, "relaxed_positions_of_atoms_that_moved_over_0.15_angstrom": {"Al8": [10.33, 0.58, 4.91], "Al22": [8.57, 0.34, 1.39], "Al27": [9.25, 8.74, 2.37], "Al37": [10.36, 6.79, 0.34], "N76": [5.06, 0.72, 2.1], "N98": [8.43, 6.31, 0.76], "N102": [6.79, 0.7, 9.37], "N103": [7.62, 1.66, 2.16], "Ta108": [5.24, 0.73, 0.18]}}]}